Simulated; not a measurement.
{"title": "First ligand exchange, on hydroxylated α-Al₂O₃(0001), with 15.3 bridging OH per nm²: Pd(acac)₂ binds at O–H and loses acac as Hacac", "sort": "first ligand exchange", "process": "Steps of this sort occur in a precursor's half-cycle of atomic layer deposition. These molecules and this surface are one of many combinations that were calculated for comparison, and need not be a working process.", "equation": "O–H* + Pd(acac)₂ → O–Pd(acac)* + Hacac", "notation": "A star marks what is bound to the surface. acac is acetylacetonato.", "surface": "hydroxylated α-Al₂O₃(0001), with 15.3 bridging OH per nm²", "molecules": ["Pd(acac)₂, bis(acetylacetonato)palladium", "Hacac, acetylacetone (enol)"], "series": [{"series": "on several surfaces: Pd(acac)₂ binds at X–H and loses acac as Hacac", "what_changes": "the surface", "here": "hydroxylated α-Al₂O₃(0001), with 15.3 bridging OH per nm²"}, {"series": "on hydroxylated α-Al₂O₃(0001), with 15.3 bridging OH per nm²: M(acac)₂ binds at O–H and loses acac as Hacac", "what_changes": "the central atom M", "here": "Pd"}, {"series": "on hydroxylated α-Al₂O₃(0001), with 15.3 bridging OH per nm²: PdL₂ binds at O–H and loses L as HL", "what_changes": "the ligand L", "here": "acac"}], "method": {"slab": "The slab was cut from the bulk crystal, with 4 Al–O₃–Al layers, of which the lowest is held. Each outer Al was replaced by three H. Its back is bare and relaxed. The cell has r²SCAN+rVV10's own lattice constants. For this record DFT relaxed all but the 35 held atoms of the slab's 154 (Al₄₉H₂₁O₈₄), in a periodic cell of 12.58 by 12.58 Å at 120° (1.37 nm²) that is 27.5 Å high. Any DFT that went into making the slab beforehand, as for its lattice constants, was done in our DFT code, another plane-wave PAW code.", "dft": "Plane-wave PAW DFT in VASP 6.6.1, with a cutoff of 500 eV, the Γ point alone, Gaussian smearing of 0.01 eV and a dipole correction. Each gas is one molecule in a box, at the same cutoff. The PAW datasets are VASP's Al, C_GW_new, H_GW, O_GW_new and Pd_sv_GW, whose projectors are applied in real space on slabs. Structures were converged on r²SCAN+rVV10's own forces, to 0.03 eV/Å unless a doubt says otherwise, by our optimiser, in which a learned potential only chooses the next point. Each energy is then a single point from a fresh start, with its total moment held at a whole number. Where a closed shell on a slab had orbitals that polarise easily, or a narrow gap, a start with opposed moments was tried too, and a triplet if that won, if the gap was narrow or, in r²SCAN+rVV10, if one atom had filled and empty levels close together. A molecule with a small gap was tried at other total moments. Other methods began from r²SCAN+rVV10's moments, and on a slab kept an open shell's total. The lowest state is given, and that search can miss a lower one. The values in HSE06-D3(BJ), rev-vdW-DF2 and RPBE are such single points on r²SCAN+rVV10's structures, and not those methods' own minima or saddles. RPBE has no dispersion term, so can put a state that dispersion binds, as it does a large adsorbed molecule, far too high. Short launches in RPBE start each run, seed its spins, and print the charges of r²SCAN+rVV10's orbitals, which they then hold still. Their energies and forces, of which VASP can warn, aren't used.", "search": "Paths were searched with the potential PET-MAD (PET-MAD-S 1.6, learned from r²SCAN without spin), with D3(BJ) added. From 28 choices of reacting atoms it relaxed 224 poses with the bonds half made, tried to climb from 35 of them to saddles, and drove the bonds from 20 other starts, and found 28 paths, repeats included. The choices were of these sorts: at an OH bonded to two Al, with that group's own hydrogen; at an OH bonded to two Al, with the proton of a neighbour, an OH bonded to two Al; at an OH bonded to two Al, with that group's own hydrogen, from a start that also touches an OH bonded to two Al. A second learned potential made 191 further searches for saddles and relaxed 200 poses of the adsorbed gas. The path that is given began as the second potential's proposal. 9 of the lowest paths were then tried in DFT. The record gives one that runs downhill from the gas if there is one, and otherwise the lowest, preferring those without side reactions. Each saddle has a negative curvature in DFT, and was followed down on both sides. A lower path, or another reaction altogether, may exist. Any barrier between the gas and the path's start wasn't searched for in DFT.", "zero_point_terms": "They are harmonic, from the vibrations of 14 atoms at and around the reacting bonds, with all the others held. Each is for r²SCAN+rVV10's own states, and needn't suit a method whose value is between others. None is given for a value whose free molecule isn't wholly among those atoms. DFT's are from central differences of 0.03 Å, which soften the turning of an X–H, so that a free H₂'s or HF's reads up to about 200i cm⁻¹. "}, "known_errors": ["This sort of step missed our check against measurements. Against 4 measured apparent activation energies, of silanes with silica's OH and of water with Al–CH₃, with zero-point terms added, r²SCAN+rVV10 was off by 0.27 eV on average (31% of their mean size), and too low in 2. On the same structures the error was 0.26 eV (30%) in HSE06-D3(BJ), 0.28 eV (33%) in rev-vdW-DF2, 0.48 eV (56%) in RPBE. Of 5 differences over 0.3 eV between those cases, r²SCAN+rVV10 had the right sign in 3, and was off by 0.45 eV (55%) on average. One reference was measured in supercritical CO₂, and one is our slope through two measured rates. No barrier of a metal precursor, or on a nitride, was checked. As a rough test of energies, one molecule's ligand exchanges in r²SCAN+rVV10 released this share of a whole cycle's measured heat, which includes the film's condensation: 72% for Al₂O₃. These checks, and any counts of repeated searches, are from calculations in our DFT code, another code. On our DFT code's structures for 81 cases, VASP's barriers and energies differed from that code's by a mean 0.016 eV in r²SCAN+rVV10 (1.4% of their mean size), by 0.009 eV or less in HSE06-D3(BJ) and RPBE (under 1%), and by 0.031 eV in rev-vdW-DF2 (3%). In the 38 quickest of 64 cases that were repeated whole, r²SCAN+rVV10's values differed by a median 0.013 eV (1%). But three of those searches ended with another path or site, and had values up to fourfold, or 1.5 eV, apart.", "In 97 random steps of this kind, searched with one potential, a second search with twice the tries found a path more than 0.1 eV lower, or one with no barrier, in 16, where barriers averaged 0.9 eV. Three slower ones hadn't ended, and neither search can find a mechanism that wasn't among its routes.", "In our DFT code, a finer k-mesh moved barriers and reaction energies by under 0.01 eV on average (under 1%), and by 0.17 eV at most.", "Energies are electronic ones, extrapolated to no smearing, with no zero-point, thermal or entropy terms and no spin–orbit coupling. They hold for this slab and coverage, and the slab's size wasn't varied for this case."], "doubts": ["Some of these results are doubtful; see the notes after them."], "reacting_bonds": {"site_and_mechanism": "at an OH bonded to two Al, with that group's own hydrogen, from a start that also touches an OH bonded to two Al", "bonds_to_form": ["H135–O158", "Pd155–O114"], "bonds_to_break": ["O114–H135"], "pairs_that_the_search_drew_together": ["Pd155–O128"], "bonds_free_to_break_or_stay": ["Pd155–O158", "Pd155–O162"]}, "outcome": "Three saddles were found on the path. The path's largest rise is from the adsorbed complex to the products apart.", "values": [{"quantity": "barrier", "definition": "The energy of saddle 3 less that of the adsorbed complex. It's the path's largest rise from a minimum to a later saddle. The path itself starts 0.10 eV above the latter, and no barrier between those two was calculated. In rev-vdW-DF2, another of the path's saddles or minima gives a larger value, which is the one given.", "eV": {"r²SCAN+rVV10": 1.9, "HSE06-D3(BJ)": 1.92, "rev-vdW-DF2": 1.85, "RPBE": 1.69}, "agreement": "The slab's 3 methods with dispersion span 0.07 eV, or 4% of r²SCAN+rVV10's value.", "zero_point_term_to_add_eV": {"r²SCAN+rVV10": -0.13}}, {"quantity": "saddle's energy from the gas", "definition": "The energy of saddle 3 less that of the reactants apart. It's negative where the saddle lies below the gas's level. In rev-vdW-DF2, another of the path's saddles or minima gives a larger value, which is the one given.", "eV": {"r²SCAN+rVV10": 0.25, "HSE06-D3(BJ)": 0.1, "rev-vdW-DF2": 0.37, "RPBE": 2.23}, "agreement": "The slab's 3 methods with dispersion agree on the sign, and span 0.27 eV, or 108% of r²SCAN+rVV10's value. RPBE, without dispersion, has the same sign as r²SCAN+rVV10."}, {"quantity": "reverse barrier", "definition": "The energy of saddle 3 less that of the path's end. It's the largest such rise on the way back from the path's end. In rev-vdW-DF2, another of the path's saddles or minima gives a larger value, which is the one given.", "eV": {"r²SCAN+rVV10": 0.79, "HSE06-D3(BJ)": 0.84, "rev-vdW-DF2": 0.82, "RPBE": 1.06}, "agreement": "The slab's 3 methods with dispersion span 0.05 eV, or 6% of r²SCAN+rVV10's value.", "zero_point_term_to_add_eV": {"r²SCAN+rVV10": -0.12}}, {"quantity": "largest rise", "definition": "Each method's own largest rise from one state to a later one, between the reactants and the products, among the states that it calculated. In r²SCAN+rVV10 it's from the adsorbed complex to the products apart.", "eV": {"r²SCAN+rVV10": 2.03, "HSE06-D3(BJ)": 2.02, "rev-vdW-DF2": 1.85, "RPBE": 2.23}, "agreement": "The slab's 3 methods with dispersion span 0.18 eV, or 9% of r²SCAN+rVV10's value."}, {"quantity": "adsorption energy", "definition": "The energy of the adsorbed complex less that of the reactants apart. It's negative where the gas binds, before it reacts. Only places near the reacting sites were searched.", "eV": {"r²SCAN+rVV10": -1.65, "HSE06-D3(BJ)": -1.83, "rev-vdW-DF2": -1.48, "RPBE": 0.54}, "agreement": "The slab's 3 methods with dispersion agree on the sign, and span 0.35 eV, or 21% of r²SCAN+rVV10's value. RPBE, without dispersion, has the opposite sign to r²SCAN+rVV10."}, {"quantity": "reaction energy", "definition": "The energy of the products apart less that of the reactants apart. It's negative where the step releases energy. The surface after was relaxed from this path's end, and may not be in its lowest form.", "eV": {"r²SCAN+rVV10": 0.38, "HSE06-D3(BJ)": 0.19, "rev-vdW-DF2": 0.38, "RPBE": 0.84}, "agreement": "The slab's 3 methods with dispersion agree on the sign, and span 0.19 eV, or 50% of r²SCAN+rVV10's value. RPBE, without dispersion, has the same sign as r²SCAN+rVV10."}, {"quantity": "reaction energy before anything leaves", "definition": "The energy of the path's end less that of the reactants apart.", "eV": {"r²SCAN+rVV10": -0.55, "HSE06-D3(BJ)": -0.74, "rev-vdW-DF2": -0.45, "RPBE": 1.18}, "agreement": "The slab's 3 methods with dispersion agree on the sign, and span 0.29 eV, or 53% of r²SCAN+rVV10's value. RPBE, without dispersion, has the opposite sign to r²SCAN+rVV10."}, {"quantity": "desorption energy of what leaves", "definition": "The energy of the products apart less that of the path's end. It includes the surface's relaxation afterwards, and no barrier to it was searched for.", "eV": {"r²SCAN+rVV10": 0.92, "HSE06-D3(BJ)": 0.93, "rev-vdW-DF2": 0.82, "RPBE": -0.33}, "agreement": "The slab's 3 methods with dispersion agree on the sign, and span 0.11 eV, or 12% of r²SCAN+rVV10's value. RPBE, without dispersion, has the opposite sign to r²SCAN+rVV10."}], "rate_constants": {"about": "log₁₀ of rates in s⁻¹ over one saddle at one site, by harmonic transition-state theory. Each takes its method's energies, and r²SCAN+rVV10's quantum vibrations of the atoms that the zero-point terms cover, with those under 50 cm⁻¹ raised to that. The spread is that of the methods with dispersion. It isn't the whole error, since tunnelling, other paths, anharmonic motion and the other atoms' entropy are left out. None is given where a barrier is too low for the theory, or from a molecule that the method binds by under 3kT. They haven't been checked against measurements, and aren't rates of growth or etching.", "tables": [{"of": "From the adsorbed complex over saddle 3. The molecule can desorb instead, so this doesn't rank gases by how readily they react. The products lie above this saddle, so the whole step can be far slower.", "rates": [{"celsius": 100, "log10_per_second": {"r²SCAN+rVV10": -11.2, "HSE06-D3(BJ)": -11.6, "rev-vdW-DF2": -10.2, "RPBE": null}, "spread_in_decades": 1.4}, {"celsius": 200, "log10_per_second": {"r²SCAN+rVV10": -6.1, "HSE06-D3(BJ)": -6.4, "rev-vdW-DF2": -5.3, "RPBE": null}, "spread_in_decades": 1.1}, {"celsius": 300, "log10_per_second": {"r²SCAN+rVV10": -2.8, "HSE06-D3(BJ)": -3.0, "rev-vdW-DF2": -2.2, "RPBE": null}, "spread_in_decades": 0.8}, {"celsius": 400, "log10_per_second": {"r²SCAN+rVV10": -0.5, "HSE06-D3(BJ)": -0.7, "rev-vdW-DF2": 0.1, "RPBE": null}, "spread_in_decades": 0.8}]}, {"of": "Backwards from the path's end over saddle 3. The molecule can desorb instead, so this doesn't rank gases by how readily they react.", "rates": [{"celsius": 100, "log10_per_second": {"r²SCAN+rVV10": 3.6, "HSE06-D3(BJ)": 3.0, "rev-vdW-DF2": 3.6, "RPBE": null}, "spread_in_decades": 0.6}, {"celsius": 200, "log10_per_second": {"r²SCAN+rVV10": 5.6, "HSE06-D3(BJ)": 5.1, "rev-vdW-DF2": 5.6, "RPBE": null}, "spread_in_decades": 0.5}, {"celsius": 300, "log10_per_second": {"r²SCAN+rVV10": 6.9, "HSE06-D3(BJ)": 6.5, "rev-vdW-DF2": 6.9, "RPBE": null}, "spread_in_decades": 0.4}, {"celsius": 400, "log10_per_second": {"r²SCAN+rVV10": 7.8, "HSE06-D3(BJ)": 7.5, "rev-vdW-DF2": 7.8, "RPBE": null}, "spread_in_decades": 0.3}]}]}, "notes": ["Where two minima follow each other on the path, the saddle between them wasn't located. They can differ in conformation or in bonding.", "A separate search over sites and conformers found no product of this equation alone that lies more than 0.05 eV below this path's.", "HSE06-D3(BJ)'s exact exchange is on VASP's coarser grid (PRECFOCK = Fast). "], "states": {"about": "All of these are r²SCAN+rVV10's, unless a key names another method. An atom's number is its place in the cell, and a bonded neighbour is any atom within about 1.3 times the sum of the covalent radii, which at a saddle can be a mere contact. Energies count from the surface before the step, with any arriving gas far away. An imaginary wavenumber is from DFT's curvature along a direction that the optimiser's model gave, so its size is roughly a lower limit. Stiff vibrations are the harmonic ones above 1300 cm⁻¹, of the atoms around the reacting bonds alone. A slab's gap and edges are those of the whole thin slab at its k-points, surface states and underside included, so they aren't the material's own. Where a molecule has no bound empty level, its LUMO is a state of its box. The dipole is the whole cell's, and is positive where its positive end is on top. Bader's charges are from VASP's smooth valence density, in basins that critic2 found, and in tests lay up to 0.23 e from those of our DFT code (about 6% of Si's, and 10% of H's). Bader's charges are left out where their basins were doubtful, and on a slab with covalent bonds between like atoms, where their signs can mislead. Hirshfeld's are on another scale, and are usually several times smaller. ", "in_order": [{"state": "the surface before the step", "is": "a minimum", "lengths_Å": {"O114–H135": 0.96}, "stiff_vibrations_per_cm": [3584, 3805], "bonded_neighbours_Å": {"O114": "H135 0.96, Al110 1.83, Al100 1.94", "O128": "H151 0.97, Al109 1.82, Al100 1.92", "H135": "O114 0.96"}, "bader_charges_e": {"O114": -1.45, "O128": -1.52, "H135": 0.61}, "hirshfeld_charges_e": {"O114": -0.26, "O128": -0.3, "H135": 0.15}, "gap_eV": {"r²SCAN+rVV10": 4.96, "HSE06-D3(BJ)": 5.6}, "band_edges_from_the_vacuum_eV": {"r²SCAN+rVV10": {"highest_filled": -5.57, "lowest_empty": -0.6}, "HSE06-D3(BJ)": {"highest_filled": -6.36, "lowest_empty": -0.76}}, "dipole_e_Å": 0.85}, {"state": "the arriving gas", "is": "a molecule of PdC₁₀H₁₄O₄", "lengths_Å": {"Pd155–O158": 1.98, "Pd155–O162": 1.98}, "stiff_vibrations_per_cm": [1433, 1542], "bonded_neighbours_Å": {"Pd155": "O158 1.98, O176 1.98, O162 1.98, O172 1.98", "O158": "C157 1.27, Pd155 1.98", "O162": "C160 1.27, Pd155 1.98"}, "hirshfeld_charges_e": {"O158": -0.23, "O162": -0.23}, "homo_lumo_gap_eV": {"r²SCAN+rVV10": 2.99, "HSE06-D3(BJ)": 4.24}}, {"state": "the adsorbed complex", "is": "a minimum off the path, the lowest that was found with the gas whole, which may lie at another site", "energy_eV": -1.65, "lengths_Å": {"Pd155–O158": 1.99, "Pd155–O162": 2.0, "Pd155–O133": 2.91, "O158–H141": 2.12}, "stiff_vibrations_per_cm": [1422, 1526, 3602, 3794], "bonded_neighbours_Å": {"O133": "H149 0.97, Al107 1.81, Al105 1.91", "H141": "O121 0.96", "Pd155": "O158 1.99, O172 1.99, O176 1.99, O162 2.00", "O158": "C157 1.28, Pd155 1.99", "O162": "C160 1.27, Pd155 2.00"}, "bader_charges_e": {"O133": -1.51, "H141": 0.66, "Pd155": 0.99, "O158": -1.12, "O162": -1.12, "sum over the atoms from the gas": 0.0}, "hirshfeld_charges_e": {"O133": -0.29, "H141": 0.12, "O158": -0.2, "O162": -0.2}, "gap_eV": {"r²SCAN+rVV10": 2.76, "HSE06-D3(BJ)": 4.24}, "dipole_e_Å": 0.89}, {"state": "the path's start", "is": "a minimum", "energy_eV": -1.55, "lengths_Å": {"H135–O158": 2.98, "Pd155–O114": 4.43, "O114–H135": 0.96, "Pd155–O128": 2.93, "Pd155–O158": 2.0, "Pd155–O162": 2.0}}, {"state": "saddle 1", "is": "a saddle", "energy_eV": -0.6, "lengths_Å": {"H135–O158": 2.28, "Pd155–O114": 3.79, "O114–H135": 0.96, "Pd155–O128": 2.41, "Pd155–O158": 2.35, "Pd155–O162": 1.99}, "angles_deg": {"O114–H135–O158": 140, "Pd155–O158–H135": 79, "H135–O114–Pd155": 25, "O158–Pd155–O114": 54, "O162–Pd155–O114": 61}, "stiff_vibrations_per_cm": [1407, 1550, 3477, 3814], "bonded_neighbours_Å": {"O114": "H135 0.96, Al110 1.82, Al100 1.91", "O128": "H151 0.98, Al109 1.86, Al100 2.02", "H135": "O114 0.96", "Pd155": "O176 1.98, O162 1.99, O172 2.01", "O158": "C157 1.26", "O162": "C160 1.29, Pd155 1.99"}, "bader_charges_e": {"O114": -1.48, "O128": -1.45, "H135": 0.64, "Pd155": 1.0, "O158": -1.21, "O162": -1.12}, "hirshfeld_charges_e": {"O114": -0.26, "O128": -0.27, "H135": 0.11, "O158": -0.22, "O162": -0.19}, "gap_eV": {"r²SCAN+rVV10": 1.7, "HSE06-D3(BJ)": 3.24}, "dipole_e_Å": 1.18}, {"state": "intermediate 1", "is": "a minimum", "energy_eV": -0.77, "lengths_Å": {"H135–O158": 2.33, "Pd155–O114": 3.55, "O114–H135": 0.96, "Pd155–O128": 2.13, "Pd155–O158": 2.65, "Pd155–O162": 2.02}}, {"state": "intermediate 2", "is": "a minimum", "energy_eV": -0.77, "lengths_Å": {"H135–O158": 2.56, "Pd155–O114": 3.54, "O114–H135": 0.96, "Pd155–O128": 2.13, "Pd155–O158": 2.68, "Pd155–O162": 2.03}}, {"state": "saddle 2", "is": "a saddle", "energy_eV": 0.22, "lengths_Å": {"H135–O158": 1.67, "Pd155–O114": 2.5, "O114–H135": 0.99, "Pd155–O128": 2.02, "Pd155–O158": 3.43, "Pd155–O162": 2.5}, "angles_deg": {"O114–H135–O158": 175, "Pd155–O158–H135": 48, "H135–O114–Pd155": 86, "O158–Pd155–O114": 50, "O162–Pd155–O114": 72}, "stiff_vibrations_per_cm": [1463, 1589, 3208, 3307], "bonded_neighbours_Å": {"O114": "H135 0.99, Al110 1.84, Al100 1.96", "O128": "H151 0.99, Al109 1.88, Al100 2.02, Pd155 2.02", "H135": "O114 0.99", "Pd155": "O172 1.97, O176 1.99, O128 2.02", "O158": "C157 1.26", "O162": "C160 1.26"}, "hirshfeld_charges_e": {"O114": -0.27, "O128": -0.23, "H135": 0.1, "O158": -0.22, "O162": -0.23}, "gap_eV": {"r²SCAN+rVV10": 1.55, "HSE06-D3(BJ)": 2.56}, "dipole_e_Å": 1.06}, {"state": "intermediate 3", "is": "a minimum", "energy_eV": -0.09, "lengths_Å": {"H135–O158": 1.7, "Pd155–O114": 2.06, "O114–H135": 1.0, "Pd155–O128": 2.02, "Pd155–O158": 3.69, "Pd155–O162": 3.32}, "other_bonds_since_the_reactants": "Al100–O114 parted"}, {"state": "saddle 3", "is": "a saddle", "energy_eV": 0.25, "lengths_Å": {"H135–O158": 1.11, "Pd155–O114": 2.08, "O114–H135": 1.4, "Pd155–O128": 1.99, "Pd155–O158": 3.35, "Pd155–O162": 3.06}, "angles_deg": {"O114–H135–O158": 160, "Pd155–O158–H135": 36, "H135–O114–Pd155": 91, "O158–Pd155–O114": 47, "O162–Pd155–O114": 77}, "imaginary_wavenumber_per_cm": 559, "stiff_vibrations_per_cm": [1434, 1640, 1788, 3310], "bonded_neighbours_Å": {"O114": "Al110 1.86, Al100 2.19, Pd155 2.08", "O128": "H151 0.99, Al109 1.86, Al100 1.97, Pd155 1.99", "H135": "O158 1.11", "Pd155": "O128 1.99, O172 1.99, O176 2.00, O114 2.08", "O158": "H135 1.11, C157 1.30", "O162": "C160 1.23"}, "hirshfeld_charges_e": {"O114": -0.32, "O128": -0.22, "H135": 0.1, "O158": -0.13, "O162": -0.21}, "gap_eV": {"r²SCAN+rVV10": 2.75, "HSE06-D3(BJ)": 4.25}, "dipole_e_Å": 1.01}, {"state": "the path's end", "is": "a minimum", "energy_eV": -0.55, "lengths_Å": {"H135–O158": 1.02, "Pd155–O114": 1.99, "O114–H135": 4.14, "Pd155–O128": 2.04, "Pd155–O158": 4.88, "Pd155–O162": 4.17}, "stiff_vibrations_per_cm": [1331, 1510, 1594, 2808, 3363], "bonded_neighbours_Å": {"O114": "Al110 1.80, Al100 1.89, Pd155 1.99", "O128": "H151 0.99, Al109 1.87, Al100 2.05, Pd155 2.04", "H135": "O158 1.02", "Pd155": "O172 1.99, O114 1.99, O176 2.00, O128 2.04", "O158": "H135 1.02, C157 1.32", "O162": "C160 1.25"}, "bader_charges_e": {"O114": -1.35, "O128": -1.4, "H135": 0.7, "Pd155": 0.93, "O158": -1.24, "O162": -1.19}, "hirshfeld_charges_e": {"O114": -0.35, "O128": -0.24, "H135": 0.12, "O158": -0.12, "O162": -0.19}, "gap_eV": {"r²SCAN+rVV10": 2.66, "HSE06-D3(BJ)": 3.93}, "dipole_e_Å": 1.17}, {"state": "the surface after the step", "is": "a minimum", "lengths_Å": {"Pd155–O114": 1.97, "Pd155–O128": 2.06}, "stiff_vibrations_per_cm": [3376], "bonded_neighbours_Å": {"O114": "Al110 1.80, Al100 1.88, Pd155 1.97", "O128": "H151 0.99, Al109 1.87, Al100 2.07, Pd155 2.06", "Pd155": "O114 1.97, O172 1.98, O176 2.00, O128 2.06"}, "bader_charges_e": {"O114": -1.35, "O128": -1.4, "Pd155": 0.93}, "hirshfeld_charges_e": {"O114": -0.35, "O128": -0.24}, "gap_eV": {"r²SCAN+rVV10": 3.0, "HSE06-D3(BJ)": 4.26}, "band_edges_from_the_vacuum_eV": {"r²SCAN+rVV10": {"highest_filled": -4.72, "lowest_empty": -1.73}, "HSE06-D3(BJ)": {"highest_filled": -5.58, "lowest_empty": -1.32}}, "dipole_e_Å": 1.09}, {"state": "the leaving gas", "is": "a molecule of C₅H₈O₂", "lengths_Å": {"H135–O158": 1.03}, "stiff_vibrations_per_cm": [1334, 1552, 1632, 2597], "bonded_neighbours_Å": {"H135": "O158 1.03", "O158": "H135 1.03, C157 1.32", "O162": "C160 1.25"}, "bader_charges_e": {"H135": 0.69, "O158": -1.24, "O162": -1.19}, "hirshfeld_charges_e": {"H135": 0.11, "O158": -0.17, "O162": -0.23}, "homo_lumo_gap_eV": {"r²SCAN+rVV10": 4.07, "HSE06-D3(BJ)": 4.95}}]}, "structures": {"about": "Positions in Å of the reacting groups and the atoms that hold them, with the vacuum along +z. The slab is periodic in its plane, so two bonded atoms may be printed a cell apart. The minima and saddles are r²SCAN+rVV10's.", "the path's start": "Al100 1.80 5.19 11.38; Al109 3.57 3.12 11.70; Al110 2.68 7.79 11.73; O114 1.53 6.68 12.57; O128 3.18 4.65 12.60; H135 1.77 6.44 13.47; H151 3.95 5.25 12.59; Pd155 3.67 4.04 15.42; C156 -0.39 5.29 15.74; C157 1.11 5.35 15.69; O158 1.68 4.23 15.47; C159 1.74 6.59 15.82; C160 3.11 6.86 15.67; C161 3.56 8.29 15.69; O162 4.03 6.00 15.45; H163 -0.79 6.03 16.44; H164 -0.79 5.51 14.74; H165 -0.72 4.29 16.04; H166 1.10 7.44 16.00; H167 4.64 8.34 15.81; H168 3.06 8.84 16.49; H169 3.27 8.76 14.74; C170 7.72 2.82 15.85; C171 6.23 2.73 15.75; O172 5.66 3.83 15.43; C173 5.60 1.50 15.95; C174 4.24 1.22 15.73; C175 3.77 -0.20 15.80; O176 3.33 2.07 15.44; H177 8.16 1.95 16.33; H178 8.11 2.91 14.82; H179 8.00 3.73 16.39; H180 6.23 0.67 16.22; H181 4.47 -0.84 16.33; H182 3.67 -0.55 14.76; H183 2.79 -0.25 16.27", "saddle 1": "Al100 1.77 5.18 11.38; Al109 3.58 3.12 11.70; Al110 2.68 7.79 11.72; O114 1.54 6.66 12.58; O128 3.21 4.65 12.69; H135 1.82 6.38 13.45; H151 3.96 5.27 12.59; Pd155 3.54 4.63 15.07; C156 -0.76 5.88 15.95; C157 0.72 5.92 15.67; O158 1.20 4.92 15.09; C159 1.45 7.09 16.01; C160 2.76 7.39 15.67; C161 3.27 8.79 15.86; O162 3.64 6.61 15.13; H163 -1.09 6.68 16.62; H164 -1.27 5.98 14.98; H165 -1.02 4.91 16.37; H166 0.89 7.89 16.48; H167 4.28 8.77 16.27; H168 2.62 9.38 16.50; H169 3.32 9.27 14.87; C170 5.89 3.97 18.57; C171 5.08 3.67 17.34; O172 4.76 4.70 16.67; C173 4.73 2.34 17.05; C174 3.94 1.91 15.99; C175 3.61 0.45 15.84; O176 3.41 2.65 15.08; H177 6.41 3.09 18.94; H178 6.60 4.77 18.36; H179 5.21 4.33 19.35; H180 5.09 1.58 17.73; H181 4.15 -0.16 16.56; H182 3.83 0.13 14.81; H183 2.53 0.32 16.00", "saddle 2": "Al100 1.76 5.21 11.36; Al109 3.60 3.10 11.68; Al110 2.72 7.79 11.73; O114 1.70 6.62 12.72; O128 3.30 4.72 12.59; H135 1.19 7.03 13.46; H151 4.06 5.35 12.46; Pd155 2.73 5.16 14.47; C156 -0.57 9.04 16.43; C157 0.65 8.44 15.77; O158 0.41 7.66 14.80; C159 1.91 8.82 16.25; C160 3.18 8.44 15.75; C161 4.38 9.23 16.22; O162 3.40 7.52 14.93; H163 -0.34 9.70 17.27; H164 -1.15 9.59 15.68; H165 -1.22 8.22 16.78; H166 1.92 9.57 17.04; H167 5.26 8.59 16.27; H168 4.21 9.72 17.19; H169 4.58 10.02 15.49; C170 1.44 5.31 18.49; C171 2.12 4.80 17.25; O172 1.99 5.56 16.25; C173 2.79 3.56 17.28; C174 3.41 2.95 16.20; C175 4.11 1.62 16.37; O176 3.48 3.41 15.01; H177 1.74 4.75 19.38; H178 1.67 6.37 18.61; H179 0.36 5.23 18.36; H180 2.81 3.04 18.23; H181 3.95 1.20 17.36; H182 5.18 1.75 16.20; H183 3.76 0.92 15.60", "saddle 3": "Al100 1.78 5.19 11.34; Al109 3.59 3.08 11.67; Al110 2.69 7.76 11.80; O114 1.73 6.67 12.96; O128 3.30 4.72 12.51; H135 1.34 7.52 14.00; H151 4.10 5.29 12.38; Pd155 2.72 5.41 14.28; C156 -0.32 9.68 16.01; C157 0.96 9.06 15.50; O158 0.70 8.04 14.73; C159 2.16 9.64 15.85; C160 3.50 9.24 15.53; C161 4.59 10.25 15.87; O162 3.83 8.16 15.02; H163 -0.13 10.49 16.72; H164 -0.90 10.07 15.16; H165 -0.93 8.91 16.48; H166 2.07 10.54 16.45; H167 5.53 9.72 16.03; H168 4.35 10.87 16.73; H169 4.72 10.91 15.00; C170 1.94 6.53 18.29; C171 2.51 5.76 17.13; O172 2.05 6.11 16.01; C173 3.47 4.76 17.38; C174 4.06 3.94 16.41; C175 5.02 2.86 16.82; O176 3.86 4.02 15.15; H177 2.38 6.23 19.25; H178 2.11 7.60 18.12; H179 0.86 6.38 18.33; H180 3.75 4.58 18.41; H181 5.17 2.82 17.89; H182 5.99 3.03 16.32; H183 4.65 1.90 16.46", "the path's end": "Al100 1.76 5.22 11.35; Al109 3.57 3.10 11.70; Al110 2.65 7.76 11.75; O114 1.59 6.60 12.63; O128 3.28 4.69 12.63; H135 2.41 9.81 15.11; H151 4.11 5.22 12.51; Pd155 2.51 5.77 14.19; C156 1.17 12.71 15.78; C157 2.15 11.60 15.66; O158 1.63 10.46 15.24; C159 3.50 11.73 15.89; C160 4.40 10.64 15.64; C161 5.87 10.89 15.74; O162 3.98 9.51 15.29; H163 1.59 13.55 16.33; H164 0.90 13.04 14.77; H165 0.27 12.35 16.28; H166 3.89 12.68 16.22; H167 6.42 9.95 15.75; H168 6.12 11.49 16.62; H169 6.16 11.48 14.85; C170 1.36 8.12 17.53; C171 1.99 7.02 16.72; O172 1.69 7.04 15.48; C173 2.85 6.12 17.37; C174 3.57 5.08 16.78; C175 4.48 4.24 17.65; O176 3.57 4.76 15.55; H177 1.12 7.78 18.54; H178 2.06 8.95 17.60; H179 0.46 8.49 17.03; H180 2.97 6.27 18.43; H181 4.35 4.45 18.71; H182 5.52 4.43 17.36; H183 4.28 3.18 17.45"}, "notes_on_the_results": {"doubts": ["In saddle 3 the molecule comes within 2.8 Å of its periodic image, so the values are those of a crowded layer."]}, "run_times": ["search for the step's paths with the learned potential PET-MAD and D3(BJ) (183 atoms): 12,170 s on 16 vCPUs (AMD EPYC).", "first guesses at the step's saddles with the learned potential PET-MAD and D3(BJ) (183 atoms): 833 s on 16 vCPUs (AMD EPYC).", "searches for saddles and their ends with a learned potential, and not DFT, 3 runs (183 atoms): 34 to 861 s each on one shared H100.", "turning groups about their bonds, with no energies: 5 s on 4 vCPUs (AMD EPYC).", "relaxations with a learned potential, and not DFT, 2 runs (168 to 183 atoms): 49 to 65 s each on one shared H100.", "checks of the proposed structures with the learned potential PET-MAD and D3(BJ), 2 runs (183 atoms): 90 to 2,367 s each on 8 vCPUs (AMD EPYC).", "r²SCAN+rVV10 relaxation in VASP, with the learned potential PET-MAD choosing the steps, 11 runs (154 to 183 atoms): 770 to 2,442 s each on 32 vCPUs (AMD EPYC, Intel Xeon).", "r²SCAN+rVV10 single point in VASP, after a rough start in RPBE, 19 runs (154 to 183 atoms): 422 to 4,744 s each on 32 vCPUs (AMD EPYC, Intel Xeon).", "r²SCAN+rVV10 relaxation of a molecule in VASP, with the learned potential PET-MAD choosing the steps, 5 runs (15 to 29 atoms): 129 to 4,025 s each on 8 vCPUs (AMD EPYC, Intel Xeon).", "r²SCAN+rVV10 single point of a molecule in VASP, after a rough start in RPBE, 3 runs (15 to 29 atoms): 126 to 1,289 s each on 8 vCPUs (AMD EPYC, Intel Xeon).", "r²SCAN+rVV10 search for saddles and their ends in VASP, with the learned potential PET-MAD choosing the steps, 3 runs (183 atoms): 22,645 to 87,384 s each on 32 vCPUs (AMD EPYC, Intel Xeon).", "search for the lowest product with the learned potential PET-MAD and D3(BJ) (183 atoms): 592 s on 16 vCPUs (Intel Xeon).", "relaxations with the learned potential PET-MAD and D3(BJ) (168 atoms): 181 s on 16 vCPUs (Intel Xeon).", "rev-vdW-DF2 single point of a molecule in VASP, after a rough start in RPBE, 2 runs (15 to 29 atoms): 321 to 1,398 s each on 8 vCPUs (AMD EPYC).", "RPBE single point of a molecule in VASP, after a rough start in RPBE, 2 runs (15 to 29 atoms): 177 to 604 s each on 8 vCPUs (AMD EPYC, Intel Xeon).", "HSE06-D3(BJ) single point of a molecule in VASP, after a rough start in RPBE, 2 runs (15 to 29 atoms): 70 to 419 s each on 8 vCPUs (AMD EPYC, Intel Xeon).", "rev-vdW-DF2 single point in VASP, after a rough start in RPBE, 7 runs (154 to 183 atoms): 317 to 1,088 s each on 16 vCPUs (AMD EPYC, Intel Xeon).", "RPBE single point in VASP, after a rough start in RPBE, 7 runs (154 to 183 atoms): 256 to 808 s each on 16 vCPUs (AMD EPYC, Intel Xeon).", "HSE06-D3(BJ) single point in VASP, after a rough start in RPBE, 7 runs (154 to 183 atoms): 426 to 1,966 s each on 32 vCPUs (AMD EPYC, Intel Xeon).", "r²SCAN+rVV10 force constants by finite differences in VASP, 7 runs (154 to 183 atoms): 3,928 to 17,959 s each on 32 vCPUs (AMD EPYC, Intel Xeon).", "r²SCAN+rVV10 force constants by finite differences in VASP, 2 runs (15 to 29 atoms): 1,517 to 6,253 s each on 8 vCPUs (AMD EPYC, Intel Xeon)."]}